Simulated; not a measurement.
{"formula": "CuNpO4", "space_group": "P2_1/c", "property": "altermagnetism and spin splitting", "method": {"name": "r²SCAN+U (U = 3 eV on Cu)", "program": "dft", "known_error": "Its classing of a given order agreed with a second analysis for all 137 antiferromagnets in our tests, and r²SCAN overstated the largest splitting by 40% in the one metal that we set against photoemission (Yang et al., arXiv:2405.12575)."}, "notes": ["In the calculated order, spins are opposed in all of the Cu–Np pairs at 3.26 Å and in none at 3.69 Å. The real crystal's pattern can be another.", "The remaining notes are on the crystal's structure and ground state.", "A partly filled 5f shell has several states in r²SCAN, and a calculation can end in one that is up to 0.1 eV per atom above the lowest, with another gap and another ranking of the magnetic orders.", "The moments on neptunium are the spins alone, without the orbital moment, which opposes the spin and is usually as large or larger. The real moments on neptunium, and their order, may be quite different, or they may vanish.", "r²SCAN puts the filled 5f levels of neptunium too high and the empty ones too low, so the real gap may be much wider than r²SCAN's, as it was by 1.5 to 2 eV in our tests of three dioxides.", "With spin–orbit coupling a gap in r²SCAN+U is usually too narrow, so it needn't be nearer the real one than the gap without.", "r²SCAN+U can choose the wrong magnetic order, or give one to a crystal that really has none."], "values": {"is_altermagnet": true, "largest_spin_moment_within_a_sphere_μB": 0.97, "wave_type": "d", "mean_splitting_in_the_top_1_eV_of_filled_states_eV": 0.035, "mean_splitting_in_the_bottom_1_eV_of_empty_states_eV": 0.038, "largest_splitting_in_those_filled_states_eV": 0.25, "is_clearly_below_other_sorts_of_order": true, "best_other_order_less_best_altermagnet_meV_per_magnetic_atom": 1.3}, "structure": {"cell": {"a": 5.448, "b": 4.968, "c": 6.161, "beta": 111.99}, "sites": [["Cu", "2a", 0, 0, 0], ["Np", "2d", 0.5, 0, 0.5], ["O", "4e", 0.1877, 0.202, 0.42], ["O", "4e", 0.331, 0.6827, 0.6611]], "relaxed_in": "r²SCAN+U (U = 3 eV on Cu)", "starting_structure": "a calculated one, made by putting other elements into a structure from the Materials Project or the Crystallography Open Database and relaxing it with the learned potential PET-OMat"}, "ground_state": {"method": "r²SCAN+U", "program": "dft", "energy_above_hull_meV_per_atom": 0, "magnetic_order": "antiferromagnetic"}, "notes_on_the_results": {"notes": ["It is an altermagnet, of d-wave type. No translation or inversion takes one spin's atoms to the other's, but a twofold screw rotation does. So the two spins' bands are split, with a sign that changes across two surfaces through Γ. Of the orders that were searched, the best that isn't an altermagnet lies 1.3 meV per Cu or Np atom higher. That compares the best order of each sort on the structure and k-points of the search's rougher runs, and so leaves out what each gains by relaxing. An order that alternates from cell to cell is no altermagnet. For each of the 7 distinct ways to double the cell, the one that is most like this order was also run, with no atom moved from this order's own relaxed structure. The lowest of those, which alternates across the (001) planes, lies 1.4 meV per Cu or Np atom higher. The energy that is given for the best other order counts the lowest of the doubled cells too.", "The splittings leave out spin–orbit coupling, and are between each band and the same band of the other spin at its k-point. A mean splitting is over a mesh of 1,009 k-points that is skewed to keep off the planes where symmetry allows no splitting. The largest splitting found in the top 1 eV of the filled states is 0.25 eV, between −1.07 and −0.82 eV from the valence top, at a point near k = (0.37, 0.27, −0.14). Bands are paired in order of energy, which understates a splitting where they cross. Here k is in the reciprocal axes of the conventional cell."]}, "run_times": {"this_property": ["r²SCAN+U single point with band energies (12 atoms, 240 k-points, bands at 504 k-points, spin-polarised): 96 s on 16 vCPUs (Intel Xeon).", "r²SCAN+U single point, 8 runs (spin-polarised): from 85 s to 2.6 min (both of those: 24 atoms, 96 k-points) on 16 vCPUs, summing to 15 min.", "Together these used 4.4 vCPU-hours."]}}